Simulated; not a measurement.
{"series": "Selective deposition: HfCp₂Cl₂ [dichlorobis(cyclopentadienyl)hafnium], after each inhibitor, on two surfaces. The first is bare W(110), and the second is amorphous SiO₂ with 4.1 OH per nm²", "what_changes": "the inhibitor", "about": "These values are gathered from the members' own records, and the series may have further members that aren't given here. A pair of members is compared in the methods that have both. The methods disagree on it if two put it in opposite orders, each by more than any stated margin, and it's otherwise too close to tell if one is within that margin. Signs are counted likewise. A percentage is null where the mean size is within the margin. Agreement between methods doesn't show that they're right.", "quantities": [{"quantity": "the inhibitor's binding energy on the first clean surface less that on the second, in eV, which is negative where the first binds it more strongly", "methods_and_checks": ["Plane-wave PAW DFT, on periodic slabs. Learned potentials quenched any glass and proposed the poses and paths, and r²SCAN+rVV10 refined the lowest, so it gives the structures, bond lengths and charges. The other functionals' energies are single points on those structures, with hybrids only where the slab has a gap. A lower pose or path may exist, and only a few sorts of first reaction were searched. This method's transition states missed our check against measurements: r²SCAN+rVV10 put 18 of 19, mostly of small molecules on silicon and metals, lower against the gas than experiments do, and was off by 0.38 eV on average (76% of their mean size, or 3.7 decades in a rate at 250 °C), and rev-vdW-DF2 by 0.30 eV (59%). A second check judged r²SCAN+rVV10's mean errors by pass marks that we fixed beforehand. Its measurements are mostly of small molecules, and its desorptions mostly of weakly bound ones, near 200 K. The 55 free-energy barriers to desorption from metals were 22% off, mostly too high, which passes, but is no better than guessing one value for all (rev-vdW-DF2 was 30% off, mostly too low, and misses). Without Au and Ag r²SCAN+rVV10's error is 32%, which would miss. The 31 on bare oxides and graphite were 18% off, which passes (rev-vdW-DF2 was 29% off, and misses). The 20 prefactors of desorption were 1.5 decades off, mostly too high, which only just passes, but is no better than guessing one value for all. The 16 free-energy barriers to a first reaction on metals were 26% off, mostly too low, which misses (rev-vdW-DF2 was 26% off, mostly too low, and misses). The 14 free-energy barriers to a layer's decomposition on metals were 51% off, mostly too high, which misses, and is no better than guessing one value for all (rev-vdW-DF2 was 50% off, and misses). The worst was four times too high, in a perfect layer that left its fragments no free site, and 3 more layers gave no value. The 10 chances that a precursor reacts at a collision were 4.2 decades off, too high in 8, which misses, and is no better than guessing one value for all (rev-vdW-DF2 was 4.0 decades off, too high in 8, and misses). About half of those references are our estimates from the dose that saturates a face, whereas the calculation is for its best site. The 12 chances that H₂ or CH₄ reacts at a collision with a metal were 1.6 decades off, too high in 12, which passes (rev-vdW-DF2 was 1.0 decades off, too high in 10, and passes). The 43 full layers' densities were 27% off, which misses. On metals the outcome was right for 42 of 43 molecules that react on heating, and 18 of 27 that leave whole, which misses. Another 5 of its slowest cases hadn't ended. No rate was checked for a precursor of Mo, Ru or Hf, on a native oxide, or for any precursor on a layer. These are calculated steps on ideal slabs, and no forecast of whether or where a film grows, even where the methods agree. A rule that we built on such steps called 22 of 50 published cases of selective deposition rightly (44%), where always saying “no selectivity” gets 25."], "members": [{"member": "AcOH [acetic acid]", "note": "Its binding on W(110) has these doubts. The bound molecule has a bond far longer than in the gas (C–O, by 21%), so it's only loosely called whole.", "r²SCAN+rVV10": -1.02, "rev-vdW-DF2": -0.78, "optB88-vdW": -0.65}, {"member": "BuSH [butanethiol]", "r²SCAN+rVV10": -1.22, "rev-vdW-DF2": -0.97, "optB88-vdW": -0.68}, {"member": "Hacac [acetylacetone (enol)]", "r²SCAN+rVV10": -1.97, "rev-vdW-DF2": -1.54, "optB88-vdW": -1.1}, {"member": "SiMe₂(NMe₂)₂ [bis(dimethylamino)dimethylsilane]", "r²SCAN+rVV10": -0.65, "rev-vdW-DF2": -0.37, "optB88-vdW": -0.17}, {"member": "SiMe₃(NMe₂) [(dimethylamino)trimethylsilane]", "r²SCAN+rVV10": -0.3, "rev-vdW-DF2": -0.05, "optB88-vdW": 0.16}, {"member": "aniline", "r²SCAN+rVV10": -2.55, "rev-vdW-DF2": -2.17, "optB88-vdW": -1.6}], "agreement": {"margin": 0.05, "all methods": {"on_each_member's_sign": {"agree": 5, "disagree": 1}, "on_each_pair's_order": {"agree": 14, "disagree": 0, "too_close_to_tell": 1}}, "rev-vdW-DF2 against r²SCAN+rVV10": {"on_each_member's_sign": {"agree": 5, "disagree": 0, "too_close_to_tell": 1}, "on_each_pair's_order": {"agree": 15, "disagree": 0}, "mean_difference": 0.305, "mean_absolute_difference_as_percent_of_the_mean_size": 23.7, "mean_absolute_difference_in_changes_between_members_as_percent_of_their_mean_size": 8.9}, "optB88-vdW against r²SCAN+rVV10": {"on_each_member's_sign": {"agree": 5, "disagree": 1}, "on_each_pair's_order": {"agree": 14, "disagree": 0, "too_close_to_tell": 1}, "mean_difference": 0.612, "mean_absolute_difference_as_percent_of_the_mean_size": 47.6, "mean_absolute_difference_in_changes_between_members_as_percent_of_their_mean_size": 27.2}}}]}